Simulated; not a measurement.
{"formula": "Ba2Ni", "space_group": "C2/m", "property": "magnetic ground state among collinear orders", "method": {"name": "r²SCAN+rVV10", "program": "dft", "known_error": "On metals of V to Ni other than oxides and halides in our tests, it told rightly whether a magnet has a net moment or is an antiferromagnet in 82 of 96, made strong magnets' net moments 14% too large on average, and gave moments to 13 of 22 that have no magnetic order. Its competing phases and elements may have used any of our builds. Put on one zero, their energies agreed within 0.13 meV per atom in nine of ten, but about one magnetic run in fifty ended in another state."}, "notes": ["The moments are spins alone, and a site's is that within a sphere whose radius is about 0.4 of its atom's shortest bond.", "Plain r²SCAN's moments in the antiferromagnetic metals that we tested were about right where the measured ones are large, but 1 to 2 μB too high where those are about 2 μB or less. Plain r²SCAN also gives moments, small or large, to many metals that have no magnetic order."], "caution": "Some of these results are doubtful; see the notes after them.", "values": {"magnetic_order": "antiferromagnetic", "kind_of_order_is_decided_in_this_method": true, "net_moment_μB_per_formula_unit": 0.0, "site_moments_μB": {"Ni": [0.37, -0.37]}, "list_of_orders": [{"order": "the ground state's order (spins opposed in all of the Ni–Ni pairs at 7.17 Å and all at 8.19 Å)", "energy_meV_per_magnetic_atom": -5.7}, {"order": "parallel spins", "energy_meV_per_magnetic_atom": 0}, {"order": "spins opposed in none of the Ni–Ni pairs at 7.17 Å and half at 8.19 Å", "energy_meV_per_magnetic_atom": 16.0}, {"order": "spins opposed in all of the Ni–Ni pairs at 7.17 Å and none at 8.19 Å", "energy_meV_per_magnetic_atom": 18.8}]}, "structure": {"cell": {"a": 16.408, "b": 4.314, "c": 7.552, "beta": 103.13}, "sites": [["Ba", "4i", 0.094, 0, 0.2698], ["Ba", "4i", 0.3389, 0, 0.2312], ["Ni", "4i", 0.2563, 0, 0.5522]], "relaxed_in": "r²SCAN+rVV10", "starting_structure": "a calculated one from the Alexandria database"}, "ground_state": {"method": "r²SCAN+rVV10", "program": "dft", "energy_above_hull_meV_per_atom": null}, "notes_on_the_results": {"notes": ["By their coarse meshes of k-points, the list's energies can be several meV off.", "Learned potentials relaxed some other structures of this formula and put them higher, and DFT didn't calculate them, so one may still be lower.", "Spins are parallel out to 6.52 Å, and opposed in all of the Ni–Ni pairs at 7.15 Å and in all at 7.55 Å.", "This is the lowest state found from 12 collinear starts. The list's distances and energies, per Ni, are from rougher runs with fewer k-points, on the structure relaxed from parallel spins. With the two compared states relaxed and with the full k-points, this state lies 7.8 meV per Ni below parallel spins. The list leaves out further states, from +29 up."]}}